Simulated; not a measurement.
{"formula": "CaNiGe2Si", "space_group": "I4mm", "property": "plasma frequency and Fermi velocity", "method": {"name": "r²SCAN", "program": "The DFT code and BoltzTraP2 26.3.1", "known_error": "In our tests on 28 metals, its plasma frequencies missed the measured ones by 13% in the median and were mostly too high, most of all in the magnets Fe and FeSn, at 1.7 and 2.6 times the measured."}, "notes": ["BoltzTraP2 interpolated the bands from 264 irreducible k-points. The sums over the Fermi surface are at 300 K, without spin–orbit coupling. The plasma frequency is Drude's, unscreened. All electrons are taken to have one mean free path λ, which isn't calculated. Correlations that make electrons heavier are left out."], "values": {"plasma_frequency_eV": 5.06, "rms_fermi_velocity_1e5_m_per_s": 7.21, "resistivity_times_mean_free_path_1e-16_ohm_m2": 14.9, "lowest_plasma_frequency_eV": 4.48, "highest_plasma_frequency_eV": 5.32, "resistivity_times_mean_free_path_along_best_axis_1e-16_ohm_m2": 14.0, "resistivity_times_mean_free_path_along_worst_axis_1e-16_ohm_m2": 17.2}, "structure": {"cell": {"a": 4.24, "c": 9.662}, "sites": [["Ca", "2a", 0, 0, 0], ["Ni", "2a", 0, 0, 0.358], ["Ge", "4b", 0, 0.5, 0.247], ["Si", "2a", 0, 0, 0.5875]], "relaxed_in": "r²SCAN", "starting_structure": "a calculated one from the Open Quantum Materials Database"}, "ground_state": {"method": "r²SCAN", "program": "dft", "energy_above_hull_meV_per_atom": 88, "magnetic_order": "none"}, "notes_on_the_results": {"notes": ["The plasma frequency is 5.32 eV in the ab plane and 4.48 along c, with a root mean square of 5.06. On their own k-mesh, these sums have 0.33 states per eV and atom at the Fermi level.", "The resistivity times λ is 14.0 × 10⁻¹⁶ Ω m² in the ab plane and 17.2 along c, with a harmonic mean of 14.9."]}, "run_times": {"this_property": ["r²SCAN single point with band energies, 3 runs (5 atoms, 512 k-points): from 11 s (bands at 89 k-points) to 48 s (bands at 264 k-points) on 4 vCPUs, summing to 83 s.", "BoltzTraP2, band interpolation and Boltzmann transport, 2 runs (5 atoms): 8 s (3 bands, 89 irreducible k-points) and 10 s (4 bands, 264 irreducible k-points) on 4 vCPUs (AMD EPYC).", "Together these used 6.7 vCPU-minutes."]}}